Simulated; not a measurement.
{"formula": "C7H16NPSi", "space_group": "P2_1/m", "property": "phonon spectrum", "method": {"name": "harmonic phonons by finite displacements in r²SCAN+rVV10", "program": "Our DFT code for the forces and phonopy 4.13 for the interpolation, with our own scripts for the force constants and sums", "known_error": "In our tests of r²SCAN, 11 of 136 crystals with a measured structure had an imaginary mode, and in 7 crystals whose lowest mode was at 20i to 73i cm⁻¹, VASP's lay within 9 cm⁻¹ of it."}, "notes": ["The LO–TO splitting is from Born charges and ε∞ found by perturbation theory in our DFT code with r²SCAN.", "The zone's boundary is listed only where a wave doubles the cell.", "The low modes, which move whole molecules or free atoms against one another, weren't tested against measurement.", "A negative frequency is an imaginary one.", "Wavevectors q are in the reciprocal axes of the conventional cell.", "The remaining notes are on the crystal's structure and ground state.", "In a crystal of molecules, the gap in r²SCAN+rVV10 was typically 35 to 45% narrower than by G₀W₀ in our tests."], "caution": "Some of these results are doubtful; see the notes after them.", "structure": {"cell": {"a": 7.105, "b": 9.715, "c": 7.958, "beta": 112.09}, "sites": [["N", "2e", 0.051, 0.25, 0.0957], ["H", "2e", 0.3664, 0.25, 0.1992], ["H", "2e", 0.796, 0.25, 0.4496], ["H", "4f", 0.1246, -0.0011, 0.3714], ["H", "4f", 0.1387, 0.1165, 0.8321], ["H", "4f", 0.2285, 0.0904, 0.5787], ["H", "4f", 0.2837, 0.6588, 0.7582], ["H", "4f", 0.2549, 0.0277, 0.0406], ["H", "4f", 0.3561, 0.0881, 0.4276], ["H", "4f", 0.4064, 0.1192, 0.9438], ["Si", "2e", 0.0642, 0.25, 0.3244], ["C", "2e", 0.2466, 0.25, 0.0638], ["C", "2e", 0.7982, 0.25, 0.3128], ["C", "2e", 0.8814, 0.25, 0.9538], ["C", "4f", 0.2056, 0.0923, 0.435], ["C", "4f", 0.263, 0.1198, 0.9648], ["P", "2e", 0.6801, 0.25, 0.7804]], "relaxed_in": "r²SCAN+rVV10", "starting_structure": "a measured one from the Crystallography Open Database"}, "values": {"has_imaginary_modes": null, "highest_frequency_cm-1": 3110, "optical_frequencies_at_gamma_cm-1": [27, 42, 50, 57, 60, 64, 64, 71, 74, 85, 99, 102, 112, 117, 122, 125, 126, 150, 150, 155, 156, 167, 181, 193, 197, 206, 206, 210, 212, 229, 229, 250, 252, 263, 267, 271, 272, 288, 288, 342, 343, 395, 396, 443, 445, 462, 463, 517, 518, 612, 614, 635, 636, 670, 681, 691, 692, 694, 697, 758, 763, 764, 765, 838, 841, 848, 850, 852, 864, 874, 874, 934, 934, 943, 943, 952, 952, 969, 970, 1135, 1142, 1147, 1149, 1198, 1198, 1264, 1267, 1268, 1270, 1272, 1274, 1339, 1340, 1371, 1373, 1379, 1380, 1395, 1400, 1415, 1420, 1422, 1423, 1429, 1430, 1435, 1438, 1438, 1440, 1450, 1451, 1464, 1474, 1474, 1477, 1481, 1490, 1492, 1498, 1674, 1681, 3005, 3006, 3006, 3006, 3008, 3009, 3019, 3019, 3020, 3020, 3040, 3040, 3085, 3086, 3087, 3087, 3091, 3091, 3092, 3092, 3092, 3093, 3095, 3097, 3097, 3099, 3100, 3100, 3109, 3109, 3109, 3110], "frequencies_at_zone_boundary_cm-1": {"q = (0, 0, 1/2)": [-23, 29, 38, 39, 44, 54, 60, 64, 71, 73, 78, 86, 92, 93, 99, 106, 115, 119, 120, 123, 149, 150, 150, 159, 163, 184, 198, 200, 204, 205, 209, 211, 213, 219, 251, 256, 266, 267, 272, 274, 291, 292, 342, 344, 394, 394, 443, 445, 463, 466, 517, 518, 613, 614, 635, 638, 670, 681, 692, 692, 694, 698, 758, 763, 764, 765, 841, 844, 852, 853, 857, 864, 874, 875, 933, 934, 947, 951, 952, 952, 968, 970, 1135, 1143, 1147, 1149, 1198, 1199, 1265, 1267, 1268, 1269, 1272, 1275, 1339, 1341, 1371, 1374, 1379, 1380, 1396, 1401, 1416, 1420, 1423, 1424, 1429, 1430, 1431, 1438, 1438, 1441, 1449, 1450, 1464, 1472, 1474, 1476, 1480, 1491, 1491, 1499, 1678, 1698, 3005, 3005, 3006, 3006, 3008, 3008, 3019, 3020, 3020, 3020, 3040, 3040, 3085, 3086, 3087, 3087, 3091, 3092, 3092, 3092, 3093, 3093, 3095, 3096, 3097, 3098, 3100, 3100, 3109, 3109, 3109, 3110], "q = (1/2, 0, 1/2)": [-18, -10, 37, 45, 47, 54, 60, 69, 73, 78, 80, 82, 91, 100, 101, 107, 108, 109, 117, 125, 151, 153, 154, 162, 164, 179, 193, 197, 204, 209, 210, 210, 219, 227, 249, 257, 265, 266, 266, 274, 288, 291, 342, 343, 394, 395, 441, 445, 464, 466, 518, 518, 613, 614, 637, 637, 673, 677, 692, 693, 695, 695, 760, 762, 765, 765, 841, 843, 850, 854, 858, 859, 872, 878, 933, 935, 945, 947, 952, 952, 969, 969, 1136, 1141, 1149, 1149, 1198, 1198, 1264, 1265, 1266, 1270, 1275, 1277, 1338, 1341, 1372, 1374, 1380, 1380, 1396, 1399, 1416, 1424, 1425, 1428, 1429, 1429, 1434, 1437, 1439, 1440, 1445, 1448, 1466, 1472, 1473, 1476, 1481, 1490, 1495, 1496, 1679, 1688, 3005, 3006, 3006, 3006, 3008, 3009, 3019, 3019, 3020, 3021, 3040, 3040, 3085, 3086, 3087, 3087, 3091, 3092, 3092, 3092, 3092, 3094, 3095, 3096, 3097, 3098, 3100, 3101, 3108, 3109, 3109, 3110], "q = (0, 1/2, 0)": [27, 27, 29, 29, 43, 43, 64, 64, 69, 69, 74, 74, 84, 84, 105, 105, 114, 114, 129, 129, 151, 151, 155, 155, 173, 173, 196, 196, 204, 204, 213, 213, 229, 229, 252, 252, 266, 266, 271, 271, 287, 287, 342, 342, 397, 397, 444, 444, 462, 462, 518, 518, 613, 613, 635, 635, 675, 675, 692, 692, 696, 696, 762, 762, 764, 764, 839, 839, 849, 849, 863, 863, 874, 874, 934, 934, 943, 943, 952, 952, 970, 970, 1138, 1138, 1148, 1148, 1198, 1198, 1268, 1268, 1269, 1269, 1273, 1273, 1340, 1340, 1372, 1372, 1380, 1380, 1398, 1398, 1418, 1418, 1423, 1423, 1427, 1427, 1438, 1438, 1443, 1443, 1448, 1448, 1468, 1468, 1474, 1474, 1488, 1488, 1495, 1495, 1678, 1678, 3005, 3005, 3006, 3006, 3008, 3008, 3019, 3019, 3020, 3020, 3040, 3040, 3086, 3086, 3087, 3087, 3091, 3091, 3092, 3092, 3093, 3093, 3095, 3095, 3098, 3098, 3101, 3101, 3109, 3109, 3110, 3110], "q = (1/2, 1/2, 1/2)": [27, 27, 50, 50, 59, 59, 64, 64, 75, 75, 76, 76, 91, 91, 100, 100, 112, 112, 116, 116, 154, 154, 156, 156, 173, 173, 197, 197, 204, 204, 210, 210, 225, 225, 252, 252, 264, 264, 272, 272, 289, 289, 342, 342, 394, 394, 443, 443, 465, 465, 518, 518, 613, 613, 637, 637, 676, 676, 692, 692, 695, 695, 760, 760, 765, 765, 843, 843, 850, 850, 860, 860, 873, 873, 934, 934, 946, 946, 952, 952, 969, 969, 1138, 1138, 1149, 1149, 1198, 1198, 1264, 1264, 1268, 1268, 1276, 1276, 1340, 1340, 1373, 1373, 1380, 1380, 1397, 1397, 1422, 1422, 1426, 1426, 1429, 1429, 1433, 1433, 1442, 1442, 1446, 1446, 1468, 1468, 1473, 1473, 1488, 1488, 1495, 1495, 1683, 1683, 3005, 3005, 3006, 3006, 3008, 3008, 3019, 3019, 3020, 3020, 3040, 3040, 3086, 3086, 3086, 3086, 3092, 3092, 3092, 3092, 3093, 3093, 3096, 3096, 3097, 3097, 3101, 3101, 3109, 3109, 3110, 3110], "q = (1/2, 0, 0)": [29, 32, 37, 40, 42, 59, 62, 64, 66, 66, 75, 78, 80, 101, 104, 109, 115, 116, 117, 128, 154, 158, 162, 164, 167, 176, 194, 198, 199, 201, 203, 209, 224, 226, 253, 254, 266, 267, 268, 270, 285, 289, 341, 344, 393, 395, 442, 445, 463, 464, 518, 519, 612, 612, 636, 639, 673, 677, 692, 693, 694, 694, 759, 762, 764, 765, 839, 845, 850, 857, 858, 859, 871, 876, 933, 935, 948, 949, 952, 952, 971, 971, 1137, 1144, 1149, 1149, 1197, 1198, 1264, 1264, 1266, 1269, 1276, 1279, 1339, 1340, 1373, 1376, 1379, 1380, 1396, 1399, 1414, 1423, 1425, 1427, 1429, 1429, 1432, 1437, 1439, 1439, 1447, 1447, 1467, 1472, 1474, 1477, 1481, 1493, 1495, 1496, 1683, 1700, 3005, 3006, 3006, 3006, 3008, 3008, 3019, 3019, 3020, 3020, 3040, 3040, 3085, 3086, 3086, 3086, 3091, 3092, 3092, 3092, 3092, 3093, 3095, 3096, 3098, 3098, 3100, 3101, 3109, 3109, 3109, 3110], "q = (0, 1/2, 1/2)": [32, 32, 48, 48, 51, 51, 61, 61, 74, 74, 80, 80, 89, 89, 104, 104, 109, 109, 123, 123, 150, 150, 154, 154, 173, 173, 199, 199, 202, 202, 211, 211, 219, 219, 253, 253, 268, 268, 271, 271, 291, 291, 343, 343, 394, 394, 444, 444, 464, 464, 518, 518, 613, 613, 636, 636, 675, 675, 692, 692, 696, 696, 761, 761, 765, 765, 841, 841, 851, 851, 862, 862, 875, 875, 934, 934, 948, 948, 952, 952, 969, 969, 1138, 1138, 1148, 1148, 1198, 1198, 1267, 1267, 1269, 1269, 1273, 1273, 1340, 1340, 1372, 1372, 1380, 1380, 1398, 1398, 1420, 1420, 1423, 1423, 1427, 1427, 1434, 1434, 1442, 1442, 1448, 1448, 1468, 1468, 1473, 1473, 1487, 1487, 1496, 1496, 1686, 1686, 3005, 3005, 3007, 3007, 3008, 3008, 3019, 3019, 3020, 3020, 3040, 3040, 3086, 3086, 3086, 3086, 3091, 3091, 3093, 3093, 3093, 3093, 3095, 3095, 3097, 3097, 3100, 3100, 3109, 3109, 3110, 3110], "q = (1/2, 1/2, 0)": [38, 38, 46, 46, 57, 57, 59, 59, 69, 69, 78, 78, 84, 84, 105, 105, 117, 117, 121, 121, 156, 156, 164, 164, 170, 170, 196, 196, 197, 197, 209, 209, 227, 227, 252, 252, 266, 266, 270, 270, 286, 286, 343, 343, 394, 394, 444, 444, 463, 463, 519, 519, 612, 612, 637, 637, 676, 676, 692, 692, 695, 695, 760, 760, 765, 765, 842, 842, 853, 853, 860, 860, 873, 873, 934, 934, 948, 948, 952, 952, 971, 971, 1140, 1140, 1149, 1149, 1197, 1197, 1263, 1263, 1269, 1269, 1277, 1277, 1340, 1340, 1374, 1374, 1380, 1380, 1397, 1397, 1420, 1420, 1425, 1425, 1429, 1429, 1434, 1434, 1442, 1442, 1444, 1444, 1469, 1469, 1474, 1474, 1489, 1489, 1496, 1496, 1690, 1690, 3005, 3005, 3006, 3006, 3008, 3008, 3019, 3019, 3020, 3020, 3040, 3040, 3086, 3086, 3086, 3086, 3092, 3092, 3092, 3092, 3092, 3092, 3096, 3096, 3098, 3098, 3101, 3101, 3109, 3109, 3110, 3110]}, "dispersion_cm-1": {"(ζ, 0, 0)": {"ζ = 0": [0, 0, 0, 27, 42, 50, 57, 60, 64, 64, 71, 74, 85, 99, 102, 112, 117, "…", 3100, 3100, 3109, 3109, 3109, 3110], "ζ = 1/4*": [20, 21, 34, 46, 50, 51, 57, 58, 65, 66, 68, 72, 81, 99, 106, "…", 3100, 3100, 3109, 3109, 3109, 3110], "ζ = 1/2": [29, 32, 37, 40, 43, 59, 62, 64, 65, 66, 75, 78, 80, 101, 104, "…", 3101, 3109, 3109, 3109, 3110]}, "(0, ζ, 0)": {"ζ = 0": [0, 0, 0, 28, 42, 50, 57, 60, 64, 64, 71, 74, 85, 100, 102, 112, 119, "…", 3100, 3109, 3109, 3109, 3110], "ζ = 1/4*": [14, 15, 27, 36, 38, 48, 53, 65, 67, 68, 70, 73, 83, 96, 102, "…", 3101, 3109, 3109, 3109, 3110], "ζ = 1/2": [27, 27, 29, 29, 43, 43, 64, 64, 69, 69, 74, 74, 84, 84, 105, 105, 114, 114, 129, 129, 151, 151, 155, 155, 173, 173, 196, 196, 204, 204, "…", 3095, 3095, 3098, 3098, 3101, 3101, 3109, 3109, 3110, 3110]}, "(0, 0, ζ)": {"ζ = 0": [0, 0, 0, 27, 42, 50, 57, 60, 64, 64, 71, 74, 85, 99, 102, 112, 117, "…", 3100, 3100, 3109, 3109, 3109, 3110], "ζ = 1/4*": [3, 20, 27, 42, 47, 50, 53, 60, 66, 66, 75, 79, 88, 96, 104, 108, "…", 3100, 3100, 3109, 3109, 3109, 3110], "ζ = 1/2": [-23, 29, 38, 39, 44, 54, 60, 64, 71, 73, 78, 86, 92, 93, 99, "…", 3100, 3109, 3109, 3109, 3110]}}, "density_of_states": {"bin_width_cm-1": 200, "percent_of_modes": [18, 11, 4, 9, 10, 4, 9, 13, 1, 0, 0, 0, 0, 0, 0, 21], "percent_imaginary": 0.1}, "mean_frequency_cm-1": null, "zero_point_energy_meV_per_atom": null, "vibrational_entropy_J_per_K_mol_atoms": null, "isochoric_heat_capacity_J_per_K_mol_atoms": null}, "ground_state": {"method": "r²SCAN+rVV10", "program": "our DFT code", "energy_above_hull_meV_per_atom": 166, "magnetic_order": "none"}, "notes_on_the_results": {"notes": ["The force constants are from frozen waves at 8 distinct wavevectors, on a superlattice that is at least 14 Å across. One more wave was calculated, where the interpolation was imaginary. One further wave was calculated apart, and the interpolation doesn't use it.", "It isn't settled whether any mode is imaginary. The lowest calculated mode is 25i cm⁻¹ at q = (1/4, 0, −1/2). That mode's stiffness is within the calculation's noise of zero. It has 49% of its kinetic energy on C, 27% on H and 22% on P. H moves furthest.", "The optical frequencies at Γ are without the shift of the longitudinal modes, which takes none above the highest.", "The sums over the modes don't count as values, since they need every mode to be real, which is in doubt. With every imaginary mode taken as a real one of the same size, the sums over the zone give a mean frequency of 1223 cm⁻¹, a zero-point energy of 227.5 meV per atom, and at 298 K an entropy of 11.7 and a heat capacity of 9.5 J/(K·mol of atoms). The lowest gap in the spectrum runs from 129 to 148 cm⁻¹.", "The dispersion's lines are in the reciprocal axes of the conventional cell, and run from Γ up to the wave that doubles the primitive cell. A point with * is interpolated, which is least sure for the lowest branches, and can make a real mode imaginary. At ζ = 0 the longitudinal modes have their shift for that direction. Here the interpolation may well make the lowest modes too soft. Only the lowest and the highest modes are listed, and … stands for the rest.", "The remaining notes are on the crystal's structure and ground state.", "Its volume ends 7% smaller than in the measured structure from which it began. The calculation leaves out thermal and zero-point expansion."]}, "run_times": {"this_property": ["Our DFT code, r²SCAN+rVV10 single point, 503 runs: from 12 s (52 atoms, 48 k-points) to 2.3 min (208 atoms, 12 k-points) on 16 vCPUs (Intel Xeon), summing to 5.1 h.", "Our DFT code, r²SCAN DFPT permittivity and Born charges with their ground state (52 atoms, 20 k-points, further k-points of its own for the field's response): 22 s on 16 vCPUs (Intel Xeon).", "phonopy, phonon spectrum and thermal properties from given force constants (52 atoms): 29 s on 4 vCPUs (AMD EPYC).", "phonopy, phonon density of states from given force constants (52 atoms): 10 s on 4 vCPUs (AMD EPYC).", "phonopy, phonon dispersion from given force constants (52 atoms): 4 s on 4 vCPUs (AMD EPYC).", "Together these used 81 vCPU-hours."]}}